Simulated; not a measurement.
{"formula": "CaYIr6B4", "space_group": "Pmmm", "property": "orbital make-up of the electronic states", "method": {"name": "r²SCAN, with Löwdin's projections of the states", "program": "our DFT code", "known_error": "In our tests on 61 crystals, our DFT code and VASP agreed within 0.05 eV on a centre and 1 point on a share nine times in ten, but another choice of orbitals often changes a share by 10 to 60% of itself, and typically moves a centre by 0.1 eV, or by 0.3 for an early metal's d and 0.7 for a metal's p."}, "notes": ["Our DFT code projects the states on free atoms' orbitals, made orthogonal by Löwdin's method, and our own script averages over energy, so counts and shares are approximate.", "A shell's centre is the mean energy of the middle 80% of its filled states, over all its element's atoms, and its marks are the means around their 10% and 90% points. Its count includes its share of the bonds, so a formally empty shell has one too.", "Energies are from the Fermi level, and states are counted down to −12 eV, or −17 for Y 4d and B 2p. A shell may have gaps between its marks, so its centre is a mean and needn't be a level. Weight in a distant band can pull a mark far out, and the centre too.", "Densities of states are of both spins, and are converged to about 5%, except beside narrow peaks and in dips. Those at the Fermi level are averaged over about 0.1 eV, so beside a steep edge they take in its tail.", "The rest of the states lies in shells that aren't named, such as most elements' outer s, or in no orbital, as between the atoms. Most metals' empty p shells aren't projected on, so their neighbours' counts and shares take in part of that weight.", "The empty d shell of Ca is projected on for the shares, and not for the counts.", "The d shells of Ca and Y are wide enough to take in part of the neighbours' states, so their weight in the filled states and at the Fermi level can be too high.", "These states are calculated without spin–orbit coupling, which would split Ir 5d."], "caution": "The crystal's structure or ground state is in some doubt; see the notes after the results.", "structure": {"cell": {"a": 2.937, "b": 5.6, "c": 9.693}, "sites": [["Ca", "1a", 0, 0, 0], ["Y", "1g", 0, 0.5, 0.5], ["Ir", "1d", 0.5, 0, 0.5], ["Ir", "1f", 0.5, 0.5, 0], ["Ir", "4v", 0.5, 0.2527, 0.2532], ["B", "2q", 0, 0, 0.3316], ["B", "2r", 0, 0.5, 0.1653]], "relaxed_in": "r²SCAN", "starting_structure": "a calculated one, made by putting other elements into a structure from the Materials Project or the Crystallography Open Database and relaxing it with the learned potential PET-OMat"}, "values": {"filled_shells": {"Y 4d": {"electrons_per_atom": 2.1, "centre_eV": -3.11, "lower_mark_eV": -7.2, "upper_mark_eV": -0.3}, "Ir 5d": {"electrons_per_atom": 7.9, "centre_eV": -3.85, "lower_mark_eV": -7.2, "upper_mark_eV": -1.6}, "B 2p": {"electrons_per_atom": 2.6, "centre_eV": -5.34, "lower_mark_eV": -8.2, "upper_mark_eV": -1.9}}, "states_at_the_fermi_level_per_eV_per_atom": 0.24, "mean_states_per_eV_per_atom_in_ranges_from_the_fermi_level": {"−1.5 to 0 eV": 0.32, "−0.3 to 0 eV": 0.24, "0 to 0.3 eV": 0.19, "0 to 1.5 eV": 0.33}, "shares_at_the_fermi_level_percent": {"Ir 5d": 42, "Y 4d": 23, "B 2p": 12, "Ca 3d": 8, "the rest": 15}, "states_at_the_fermi_level_per_eV_per_atom_of_its_element": {"Ca 3d": 0.24, "Y 4d": 0.67, "Ir 5d": 0.2, "B 2p": 0.085}}, "ground_state": {"method": "r²SCAN", "program": "our DFT code", "energy_above_hull_meV_per_atom": 19, "magnetic_order": "ferromagnetic", "kind_of_order_is_decided_in_this_method": false}, "notes_on_the_results": {"notes": ["Within 1.5 eV of the Fermi level the density of states, per eV and atom and averaged over about 0.1 eV, is highest (0.64) at the lower end of that range. Within 1.5 eV of the Fermi level it is lowest (0.17) at +0.30 eV.", "The remaining notes are on the crystal's structure and ground state.", "The magnetic order is undecided, since no order with opposed spins was tried. DFT often gives a metal weak moments that the real one lacks, so this one's may not be real."]}, "run_times": {"this_property": ["Our DFT code, r²SCAN single point with density of states, 4 runs (12 atoms, 1,848-point k-mesh for the density of states, spin-polarised): from 65 s (336 k-points) to 1.8 min (1,080 k-points) on 16 vCPUs (AMD EPYC), summing to 5.8 min.", "Of these, the runs added for the analysis of the shells (methods run: r²SCAN) used 49 vCPU-minutes.", "Of these, the runs added for the analysis of the Fermi level (methods run: r²SCAN) used 43 vCPU-minutes.", "A calculation may also rest on runs that weren't added for it."]}}